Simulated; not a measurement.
{"formula": "Sr2RhSi", "space_group": "R3m", "property": "plasma frequency and Fermi velocity", "method": {"name": "r²SCAN+rVV10", "program": "The DFT code and BoltzTraP2 26.3.1", "known_error": "In our tests on 28 metals, its plasma frequencies missed the measured ones by 13% in the median and were mostly too high, most of all in the magnets Fe and FeSn, at 1.7 and 2.6 times the measured."}, "notes": ["BoltzTraP2 interpolated the bands from 1513 irreducible k-points. The sums over the Fermi surface are at 300 K, without spin–orbit coupling. The plasma frequency is Drude's, unscreened. All electrons are taken to have one mean free path λ, which isn't calculated. Correlations that make electrons heavier are left out."], "structure": {"cell": {"a": 4.162, "c": 24.931}, "sites": [["Sr", "3a", 0, 0, 0], ["Sr", "3a", 0, 0, 0.1717], ["Rh", "3a", 0, 0, 0.4191], ["Si", "3a", 0, 0, 0.7525]], "relaxed_in": "r²SCAN+rVV10", "starting_structure": "a calculated one from the Alexandria database"}, "values": {"plasma_frequency_eV": 4.27, "rms_fermi_velocity_1e5_m_per_s": 5.57, "resistivity_times_mean_free_path_1e-16_ohm_m2": 16.1, "lowest_plasma_frequency_eV": 1.92, "highest_plasma_frequency_eV": 5.05, "resistivity_times_mean_free_path_along_best_axis_1e-16_ohm_m2": 11.9, "resistivity_times_mean_free_path_along_worst_axis_1e-16_ohm_m2": 55.4}, "ground_state": {"method": "r²SCAN+rVV10", "program": "dft", "energy_above_hull_meV_per_atom": 54, "magnetic_order": "none"}, "notes_on_the_results": {"notes": ["The plasma frequency is 5.05 eV in the ab plane and 1.92 along c, with a root mean square of 4.27. On their own k-mesh, these sums have 0.70 states per eV and atom at the Fermi level.", "The resistivity times λ is 11.9 × 10⁻¹⁶ Ω m² in the ab plane and 55.4 along c, with a harmonic mean of 16.1."]}, "run_times": {"this_property": ["r²SCAN+rVV10 single point with band energies, 2 runs (4 atoms, 432 k-points): 15 s (bands at 80 k-points) and 17 s (bands at 213 k-points) on 4 vCPUs (AMD EPYC).", "r²SCAN+rVV10 single point with band energies, 5 runs (4 atoms, 432 k-points): from 7 s (bands at 320 k-points) to 16 s (bands at 1,513 k-points) on 16 vCPUs (AMD EPYC), summing to 52 s.", "BoltzTraP2, band interpolation and Boltzmann transport, 4 runs (4 atoms, 4 bands): from 5 s (80 irreducible k-points) to 13 s (1,513 irreducible k-points) on 4 vCPUs, summing to 29 s.", "Together these used 18 vCPU-minutes."]}}